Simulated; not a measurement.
{"formula": "Nb6PdPt", "space_group": "Pm-3", "property": "plasma frequency and Fermi velocity", "method": {"name": "r²SCAN", "program": "The DFT code and BoltzTraP2 26.3.1", "known_error": "In our tests on 28 metals, its plasma frequencies missed the measured ones by 13% in the median and were mostly too high, most of all in the magnets Fe and FeSn, at 1.7 and 2.6 times the measured."}, "notes": ["BoltzTraP2 interpolated the bands from 1482 irreducible k-points. The sums over the Fermi surface are at 300 K, without spin–orbit coupling. The plasma frequency is Drude's, unscreened. All electrons are taken to have one mean free path λ, which isn't calculated. Correlations that make electrons heavier are left out."], "structure": {"cell": {"a": 5.173}, "sites": [["Nb", "6f", 0.2514, 0, 0.5], ["Pd", "1a", 0, 0, 0], ["Pt", "1b", 0.5, 0.5, 0.5]], "relaxed_in": "r²SCAN", "starting_structure": "a calculated one from the Materials Project"}, "values": {"plasma_frequency_eV": 2.79, "rms_fermi_velocity_1e5_m_per_s": 2.33, "resistivity_times_mean_free_path_1e-16_ohm_m2": 16.3}, "ground_state": {"method": "r²SCAN", "program": "dft", "energy_above_hull_meV_per_atom": 24, "magnetic_order": "none"}, "notes_on_the_results": {"notes": ["On their own k-mesh, these sums have 0.95 states per eV and atom at the Fermi level."]}, "run_times": {"this_property": ["r²SCAN single point with band energies, 2 runs (8 atoms, 432 k-points): 13 s (bands at 45 k-points) and 18 s (bands at 90 k-points) on 4 vCPUs (AMD EPYC).", "r²SCAN single point with band energies, 8 runs (8 atoms, 432 k-points): from 8 s (bands at 238 k-points) to 16 s (bands at 741 k-points) on 16 vCPUs (AMD EPYC), summing to 1.7 min.", "BoltzTraP2, band interpolation and Boltzmann transport, 5 runs (8 atoms, 7 bands): from 3 s (45 irreducible k-points) to 20 s (1,482 irreducible k-points) on 4 vCPUs (Intel Xeon), summing to 42 s.", "Together these used 32 vCPU-minutes."]}}